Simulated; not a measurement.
{"title": "A matched pair for the selective deposition of Mo: MoCl₅, with hexyne as the inhibitor, on oxidised Ru and on SiO₂", "precursor": "MoCl₅ [molybdenum pentachloride]", "inhibitor": "hexyne [3-hexyne]", "series": ["Selective deposition: MoCl₅ [molybdenum pentachloride], after hexyne [3-hexyne], on two surfaces. The first is each member in turn, and the second is amorphous SiO₂ with 4.1 OH per nm²", "Selective deposition: MoCl₅ [molybdenum pentachloride], after each inhibitor, on two surfaces. The first is a disordered RuO₂ layer on Ru(0001), with 3.8 OH per nm² (a model of ruthenium's native oxide), and the second is amorphous SiO₂ with 4.1 OH per nm²"], "method": "Plane-wave PAW DFT, on periodic slabs. Learned potentials quenched any glass and proposed the poses and paths, and r²SCAN+rVV10 refined the lowest, so it gives the structures, bond lengths and charges. The other functionals' energies are single points on those structures, with hybrids only where the slab has a gap. A lower pose or path may exist, and only a few sorts of first reaction were searched. On a layer those were up to three sorts at what is left of the surface, and one attack on the inhibitor.", "known_errors": "Such calculations failed our test of whether they predict a measured selectivity. A kinetic rule, which we fixed beforehand, turned their energies into a call of growth on one surface, on the other, or with no selectivity. It was right for 22 of 50 published cases (44%), where always saying “no selectivity” is right for 25. Of the 25 selective cases it got 6 and had 3 backwards, and it called 9 of the other 25 selective. Where all the functionals agreed it was right for 19 of 38. On 24 further cases it got 11, as does that same guess. This tests the slabs, the energies and that rule together, and says nothing of any one energy's accuracy. The simpler comparisons of rates that are given here weren't tested themselves, and neither they nor the methods' agreement should be read as a forecast of whether or where a film grows. Each surface is one small, ideal patch, which is taken to stay as it is. A rate is that of the most reactive site that was found, however scarce, so a face with few such sites can seem as reactive as one with many. Steps, grain boundaries, dirt, later reactions, the precursor's decomposition in the gas and the growth of nuclei are left out, so a ratio of first steps' rates isn't a film's selectivity. This method's transition states missed our check against measurements: r²SCAN+rVV10 put 18 of 19, mostly of small molecules on silicon and metals, lower against the gas than experiments do, and was off by 0.38 eV on average (76% of their mean size, or 3.7 decades in a rate at 250 °C), and rev-vdW-DF2 by 0.30 eV (59%). A second check judged r²SCAN+rVV10's mean errors by pass marks that we fixed beforehand. Its measurements are mostly of small molecules, and its desorptions mostly of weakly bound ones, near 200 K. The 55 free-energy barriers to desorption from metals were 22% off, mostly too high, which passes, but is no better than guessing one value for all (rev-vdW-DF2 was 30% off, mostly too low, and misses). Without Au and Ag r²SCAN+rVV10's error is 32%, which would miss. The 31 on bare oxides and graphite were 18% off, which passes (rev-vdW-DF2 was 29% off, and misses). The 20 prefactors of desorption were 1.5 decades off, mostly too high, which only just passes, but is no better than guessing one value for all. The 16 free-energy barriers to a first reaction on metals were 26% off, mostly too low, which misses (rev-vdW-DF2 was 26% off, mostly too low, and misses). The 14 free-energy barriers to a layer's decomposition on metals were 51% off, mostly too high, which misses, and is no better than guessing one value for all (rev-vdW-DF2 was 50% off, and misses). The worst was four times too high, in a perfect layer that left its fragments no free site, and 3 more layers gave no value. The 10 chances that a precursor reacts at a collision were 4.2 decades off, too high in 8, which misses, and is no better than guessing one value for all (rev-vdW-DF2 was 4.0 decades off, too high in 8, and misses). About half of those references are our estimates from the dose that saturates a face, whereas the calculation is for its best site. The 12 chances that H₂ or CH₄ reacts at a collision with a metal were 1.6 decades off, too high in 12, which passes (rev-vdW-DF2 was 1.0 decades off, too high in 10, and passes). The 43 full layers' densities were 27% off, which misses. On metals the outcome was right for 42 of 43 molecules that react on heating, and 18 of 27 that leave whole, which misses. Another 5 of its slowest cases hadn't ended. No rate was checked for a precursor of Mo, Ru or Hf, on a native oxide, or for any precursor on a layer. The SiO₂ slab isn't in its lowest form. The values here count from the slab as it was prepared, unless they say otherwise.", "definitions": "Energies are electronic ones, in eV, with no zero-point term. A binding energy, a top and a reaction energy count from the surface and the molecule apart, and are negative where they lie lower. A reaction's top is its highest saddle, or what stands in for one, and its products may lie higher still. Its barrier is that top above the whole molecule's bound state, as it's given. No barrier was searched between that state and the gas or a path's start, so the desorption barrier is taken as the binding's size. A reaction's values are those of the site where its path was followed, and its product may lie lower at another. A table of the fastest reaction's rates takes each method's own fastest at each temperature. But on a layer each reaction's way in from the gas was followed too, and gives the top where it's the harder step. A star marks what is bound to the surface, and ·H a molecule or ligand that has taken up a hydrogen.", "rates": {"about": "Rates are by transition-state theory, from each named method's energies on r²SCAN+rVV10's structures, with a value for each temperature. The spread is the range of the methods' logarithms. rev-vdW-DF2 and optB88-vdW are close kin, so their agreement shows little. Gases are ideal, with their translation, rigid rotation, symmetry number and spin. Calculated vibrations are r²SCAN+rVV10's harmonic ones, of the whole molecule and of the surface's light atoms that it engages. A small imaginary one counts as real, and any under 50 cm⁻¹ is raised to that. Vibrations from the clean face are r²SCAN+rVV10's harmonic ones for the same sort of state without the inhibitor, so they leave out any entropy that crowding takes. Estimated vibrations come from a rule of ours, which turns a gas's rigid motions into soft vibrations and is fitted to calculated ones, so their prefactors are only typical ones. On 919 calculated states, most of them outside that fit, it misses the free energy's thermal part by 12% on average (about 13-fold in a rate at 280 °C), and by far more with bulky ligands, so it's shifted to match a like calculated state where there is one. Every site is taken to cover 0.2 nm², to match the calculated one, to ignore its neighbours and to trap each molecule that strikes it while it's empty. Desorption follows from that by detailed balance. “At once” marks a constant over kT/h, about 10¹³ s⁻¹, where this theory fails and no spread is given. A reaction's rate is how fast an unreacted site is converted for good, if that were its only reaction. A product can fall back until its by-product leaves, or until a further step uses it up, which is assumed to take a second. Only the time that a site spends unreacted is counted, so a rate can exceed that step's. The rate includes the wait for a molecule, so it can't exceed the collisions, and methods that all reach that limit may still differ on the barrier. Tunnelling, other conformers and a weakly bound molecule's free gliding are left out, so the spread isn't the whole error. These are single steps on an ideal face, and not rates of growth.", "celsius": [250, 400, 550], "pressures_Pa": {"precursor": 10, "inhibitor": 100}}, "surfaces": {"oxidised Ru": {"is": "a disordered RuO₂ layer on Ru(0001), with 3.8 OH per nm² (a model of ruthenium's native oxide)", "note": "This is one patch of 1.6 nm², whose sites differ from each other and from other patches', and it has many forms of much the same energy. Its thickness and oxygen content were set, and not calculated. In r²SCAN+rVV10 some of its Ru have weak moments, which weren't checked against a measurement.", "work_function_eV": {"r²SCAN+rVV10": 5.54}}, "SiO₂": {"is": "amorphous SiO₂ with 4.1 OH per nm²", "note": "This is one patch of 1.5 nm² of one glass, whose sites differ from each other and from other patches'. It has strained small rings, and hollows about 5 Å deep.", "slab's_band_edges_from_the_vacuum_eV": {"r²SCAN+rVV10": {"highest_filled": -8.15, "lowest_empty": -1.93}, "HSE06-D3(BJ)": {"highest_filled": -9.09, "lowest_empty": -1.75}}}}, "precursor_on_the_clean_surfaces": {"oxidised Ru": {"cell": "1.57 nm², 132 atoms before the gas, 1×1 k-points and 540 eV", "doubts": ["Some of these results are doubtful; see the notes after them."], "whole_molecule": {"shortest_distances_Å": {"its Mo to the face's O": 1.87, "its Cl to the face's Ru": 2.32, "its Cl to the face's H": 2.2}, "its_most_stretched_bond": "Mo–Cl, by 16%", "bader_charge_of_the_bound_molecule_e": -0.17, "binding_energy_eV": {"r²SCAN+rVV10": -2.69, "rev-vdW-DF2": -2.16, "optB88-vdW": -2.38, "spread": "0.53 eV (20%)"}, "vibrations": "calculated", "desorption": {"log10_prefactor_per_second_at_400_C": 18.1, "log10_rate_constant_per_second": {"r²SCAN+rVV10": [-6.6, -1.1, 2.4], "rev-vdW-DF2": [-1.5, 2.9, 5.7], "optB88-vdW": [-3.6, 1.3, 4.3], "spread": [5.1, 4.0, 3.3]}}}, "fastest_reaction_by_r²SCAN+rVV10_at_400_C": {"equation": "MoCl₅ → MoCl₄* + Cl*", "doubts": ["Some of these results are doubtful; see the notes after them."], "sort": "scission of its Mo–Cl bond", "lengths_at_its_top_Å": {"Mo–Cl, parting": 3.28}, "bader_charge_of_the_gas's_atoms_at_its_end_e": -0.11, "reaction_energy_eV": {"r²SCAN+rVV10": -2.77, "rev-vdW-DF2": -2.17, "optB88-vdW": -2.41, "spread": "0.60 eV (22%)"}, "vibrations": "calculated", "log10_prefactor_per_second_at_400_C": 12.3, "notes_on_the_results": {"doubts": ["By r²SCAN+rVV10 at 400 °C its product mostly falls back, so its rate rests on the assumed further step, and would be higher if that is quicker.", "Another proposed path, which might be lower, came to nothing in DFT."]}}, "notes_on_the_results": {"doubts": ["The face has rearranged under the bound molecule, in that 1 of its Ru–O bonds parted. The binding includes that, and no barrier to it was searched for.", "In r²SCAN+rVV10 the sizes of the face's moments grow by 3 μB in all under the bound molecule, and the binding includes that change."]}}, "SiO₂": {"cell": "1.45 nm², 101 atoms before the gas, 1×1 k-points and 540 eV", "whole_molecule": {"shortest_distances_Å": {"its Mo to the face's O": 2.28, "its Cl to the face's H": 2.11}, "bader_charge_of_the_bound_molecule_e": -0.04, "binding_energy_eV": {"r²SCAN+rVV10": -1.08, "rev-vdW-DF2": -0.9, "optB88-vdW": -1.18, "HSE06-D3(BJ)": -1.15, "spread": "0.28 eV (26%)"}, "vibrations": "calculated", "desorption": {"log10_prefactor_per_second_at_400_C": 17.6, "log10_rate_constant_per_second": {"r²SCAN+rVV10": [8.3, 10.4, 11.7], "rev-vdW-DF2": [10.0, 11.7, 12.8], "optB88-vdW": [7.4, 9.7, 11.1], "HSE06-D3(BJ)": [7.6, 9.9, 11.3], "spread": [2.6, 2.0, 1.7]}}}, "fastest_reaction_by_r²SCAN+rVV10_at_400_C": {"equation": "O–H* + MoCl₅ → O–MoCl₄* + HCl", "doubts": ["Some of these results are doubtful; see the notes after them."], "sort": "exchange of its Cl with the face's O–H", "lengths_at_its_top_Å": {"O–H, parting": 1.83, "H–Cl, forming": 1.31, "Mo–O, forming": 1.96}, "reaction_energy_with_the_by_product_in_the_gas_eV": {"r²SCAN+rVV10": -0.2, "rev-vdW-DF2": -0.15, "optB88-vdW": -0.4, "HSE06-D3(BJ)": -0.35, "spread": "0.25 eV (125%)"}, "the_same_with_the_product_settled_to_a_lower_form_which_the_rates_do_not_use_eV": {"r²SCAN+rVV10": -0.67, "rev-vdW-DF2": -0.5, "optB88-vdW": -0.65, "HSE06-D3(BJ)": -0.72, "spread": "0.22 eV (33%)"}, "desorption_barrier_of_the_by_product_eV": {"r²SCAN+rVV10": 0.34, "rev-vdW-DF2": 0.31, "optB88-vdW": 0.4, "HSE06-D3(BJ)": 0.37, "spread": "0.09 eV (26%)"}, "vibrations": "calculated", "log10_prefactor_per_second_at_400_C": 13.3, "notes_on_the_results": {"doubts": ["Another proposed path, which might be lower, came to nothing in DFT."]}}, "other_reactions": [{"equation": "MoCl₅ → MoCl₄* + Cl*", "no_result": "DFT followed it, but its top, its product or its rate was unsound, so its values are left out. As calculated it wasn't clearly faster than those that are given, though it might be."}]}}, "inhibitor_on_the_clean_surfaces": {"oxidised Ru": {"cell": "1.57 nm², 132 atoms before the gas, 1×1 k-points and 540 eV", "whole_molecule": {"shortest_distances_Å": {"its C to the face's Ru": 2.06}, "its_most_stretched_bond": "C–C, by 5%", "bader_charge_of_the_bound_molecule_e": 0.19, "binding_energy_eV": {"r²SCAN+rVV10": -1.39, "rev-vdW-DF2": -1.0, "optB88-vdW": -1.23, "spread": "0.39 eV (28%)"}, "vibrations": "calculated", "desorption": {"log10_prefactor_per_second_at_400_C": 18.7, "log10_rate_constant_per_second": {"r²SCAN+rVV10": [6.4, 9.1, 10.8], "rev-vdW-DF2": [10.1, 12.0, "at once"], "optB88-vdW": [7.9, 10.4, 11.9], "spread": [3.7, 2.9, null]}}}, "fastest_reaction_by_r²SCAN+rVV10_at_400_C": {"equation": "hexyne → C₆H₁₀*, with new covalent bonds (one of its paths)", "doubts": ["Some of these results are doubtful; see the notes after them."], "sort": "a reaction in which the face's O–H bond parts", "lengths_at_its_top_Å": {"O–H, parting": 0.97, "C–O, forming": 2.36}, "bader_charge_of_the_gas's_atoms_at_its_end_e": 1.42, "reaction_energy_eV": {"r²SCAN+rVV10": -3.33, "rev-vdW-DF2": -3.07, "optB88-vdW": -3.16, "spread": "0.26 eV (8%)"}, "vibrations": "calculated", "log10_prefactor_per_second_at_400_C": 13.8, "notes_on_the_results": {"doubts": ["One of its bonds parts where no saddle was located, so its saddle is that of another stage."]}}, "other_reactions": [{"equation": "hexyne → C₆H₁₀*, with new covalent bonds (one of its paths)", "doubts": ["Some of these results are doubtful; see the notes after them."], "r²SCAN+rVV10": {"reaction_energy_eV": -3.35}, "notes_on_the_results": {"doubts": ["Its reaction energy is that of a lower form of the product, to which no way was calculated."]}}, {"equation": "hexyne → C₆H₉* + H*, by C–H scission", "r²SCAN+rVV10": {"reaction_energy_eV": -1.02}, "notes_on_the_results": {"doubts": ["At 400 °C its product mostly falls back."]}}, {"equation": "O–H* + hexyne → O–(hexyne·H)*", "r²SCAN+rVV10": {"reaction_energy_eV": -1.78}, "notes_on_the_results": {"doubts": ["At 400 °C its product mostly falls back."]}}]}}, "inhibitor_layers": {"oxidised Ru": {"form": "a layer of C₆H₁₀ from hexyne, held by C–O bonds (hexyne → C₆H₁₀*)", "doubts": ["Some of these results are doubtful; see the notes after them."], "molecules_in_the_cell": 1, "molecules_per_nm2": 0.6, "height_Å": 3.5, "bonds_to_the_face": {"C–O": {"for_each_molecule": 2.0, "mean_Å": 1.35}}, "share_of_the_face_hidden_from_above": 0.23, "widest_opening_from_above_Å": 8.9, "face's_protons_left_in_the_cell": {"O–H": 6}, "energy_of_adding_the_first_eV": {"r²SCAN+rVV10": -3.35, "rev-vdW-DF2": -3.1, "optB88-vdW": -3.18, "spread": "0.25 eV (7%)"}, "notes_on_the_results": {"doubts": ["The layer that we call full hides 23% of the face, not counting the face's own groups, and has an opening 8.9 Å wide. One more molecule can be added, and only our criterion on its energy stops the layer there."]}}, "SiO₂": {"form": "a layer of C₆H₁₁ from hexyne, held by C–O bonds, in place of some of the face's H (hexyne + H* → C₆H₁₁*)", "doubts": ["Some of these results are doubtful; see the notes after them."], "molecules_in_the_cell": 5, "molecules_per_nm2": 3.4, "height_Å": 4.4, "bonds_to_the_face": {"C–O": {"for_each_molecule": 1.0, "mean_Å": 1.39}}, "share_of_the_face_hidden_from_above": 0.94, "widest_opening_from_above_Å": 1.2, "widest_opening_with_one_missing_Å": 4.1, "face's_protons_left_in_the_cell": {"O–H": 1}, "energy_of_adding_the_first_eV": {"r²SCAN+rVV10": -1.68, "rev-vdW-DF2": -1.61, "optB88-vdW": -1.79, "HSE06-D3(BJ)": -1.78, "ωB97M-V": -1.64, "spread": "0.18 eV (11%)"}, "notes_on_the_results": {"doubts": ["By r²SCAN+rVV10 this form wouldn't be taken up in 100 s at 100 Pa and then stay for a second, between 100 and 300 °C, so the layer may not form.", "The layer with a hole lies 0.3 eV above the best packing of as many molecules, and one of its face's atoms is 1.6 Å from its place on the clean face. So the hole may be more reactive than a site that was never filled."]}}}, "precursor_on_a_full_layer": {"oxidised Ru": {"cell": "1.57 nm², with 148 atoms in the slab and its layer, 1×1 k-points and a cutoff of 540 eV", "not_searched": ["No further reaction was searched, since in the learned potential the precursor reacts freely with the face itself."], "whole_molecule": {"shortest_distances_Å": {"its Cl to the face's Ru": 2.3, "its Mo to the face's O": 1.89}, "height_of_its_Mo_above_the_undisturbed_layer's_highest_heavy_atom_Å": -1.3, "bader_charge_of_the_bound_molecule_e": -0.32, "binding_energy_eV": {"r²SCAN+rVV10": -2.24, "rev-vdW-DF2": -1.6, "optB88-vdW": -1.95, "spread": "0.64 eV (29%)"}, "vibrations": "estimated", "desorption": {"log10_prefactor_per_second_at_400_C": 19.0, "log10_rate_constant_per_second": {"r²SCAN+rVV10": [-2.1, 2.7, 5.6], "rev-vdW-DF2": [4.1, 7.5, 9.6], "optB88-vdW": [0.7, 4.8, 7.4], "spread": [6.2, 4.8, 4.0]}}}}, "SiO₂": "It wasn't calculated, since this layer isn't shown to stay at any of these temperatures, by any of the methods."}, "precursor_on_a_layer_with_one_molecule_missing": {"oxidised Ru": "The cell holds one molecule, so this is the clean surface.", "SiO₂": "It wasn't calculated, since this layer isn't shown to stay at any of these temperatures, by any of the methods."}, "comparison": {"about": "These are calculated steps on ideal slabs, and no forecast of whether or where a film grows, even where the methods agree. A rule that we built on such steps called 22 of 50 published cases of selective deposition rightly (44%), where always saying “no selectivity” gets 25. What follows comes from the same states as the rates above. The precursor's uptake is how often an empty site gains it for at least a second. Where the bound molecule stays that long, every collision is assumed to count, less any that a calculated saddle before that state turns back. Otherwise it's the collisions times the chance of its likeliest reaction that leaves its central atom there. It has a range where a product can fall back or carry that atom off, or where the whole molecule, if it ignored its neighbours, would fill most sites but leaves within a second, as the further step that uses that state up takes a second or no time. Where r²SCAN+rVV10 has a by-product leave within that second, its calculated exit is the further step, and gives no range. By our own criterion the inhibitor stays where a lone molecule takes the layer's form within 100 s at 100 Pa, and then can't return to the gas within a second. A form that loses an H to a metal, or an acidic one to a bare metallic nitride's N or a metal's adsorbed O (whose hop to the metal is assumed), stays instead unless it's over 0.2 eV uphill in free energy, with that H adsorbed or gone as H₂ at 0.1 Pa, and always where we lack the H's energy. The layer is then taken to be complete, unless heat removes one of its molecules, or takes one over the top of a scission on a metal (other than a β hydrogen's), within a second, which may only thin it, and the precursor then has no rate. Nor has it where a form that wouldn't last crosses such a top, or loses one of two fragments other than H, sooner than it returns to the gas. Otherwise, where no form stays the surface is taken to be clean, though a few molecules may still break there, and where only another form does, whose layer wasn't calculated, the precursor has no rate. A layer is full by our own cut-off on what a further molecule gains, and a missing molecule's site is as it was before the inhibitor came. Further bonds, cross-links and reactions of a molecule's leftover ligands are left out, and only a few sorts of loss were searched. A form that has given off a by-product is assumed not to return, though on a hydroxylated oxide it might, by taking a neighbouring OH's proton.", "the_inhibitor's_fate": {"oxidised Ru": {"note": "These leave out its decomposition, which has no calculated rate.", "r²SCAN+rVV10": ["stays unless it decomposes", "stays unless it decomposes", "stays unless it decomposes"], "rev-vdW-DF2": ["stays unless it decomposes", "stays unless it decomposes", "stays unless it decomposes"], "optB88-vdW": ["stays unless it decomposes", "stays unless it decomposes", "stays unless it decomposes"]}, "SiO₂": {"r²SCAN+rVV10": ["reacts too slowly to stay", "reacts too slowly to stay", "doesn't stay"], "rev-vdW-DF2": ["reacts too slowly to stay", "reacts too slowly to stay", "doesn't stay"], "optB88-vdW": ["reacts too slowly to stay", "reacts too slowly to stay", "doesn't stay"], "HSE06-D3(BJ)": ["reacts too slowly to stay", "reacts too slowly to stay", "reacts too slowly to stay"], "ωB97M-V": ["reacts too slowly to stay", "reacts too slowly to stay", "reacts too slowly to stay"]}}, "log10_of_the_precursor's_uptake_on_oxidised Ru_over_that_on_SiO₂": {"without the inhibitor": {"r²SCAN+rVV10": [1.0, 1.8, "0.1 to 2.2"], "rev-vdW-DF2": [2.0, "-0.5 to 2.5", "-3.0 to 2.8"], "optB88-vdW": [0.0, "-0.8 to 0.4", "-3.3 to 1.0"], "spread": [2.0, 2.6, 3.4]}}, "at_400_C": {"the inhibitor": "By r²SCAN+rVV10, on oxidised Ru the inhibitor stays unless it decomposes, and on SiO₂ it reacts too slowly to stay. On oxidised Ru the layer that we call full hides only 23% of the face, not counting any groups of the face's own. On oxidised Ru no rate is given for the layer's loss by heat or H₂. On SiO₂ the inhibitor would react in about 10^4.9 s, so a longer dose or a slightly lower barrier would leave some of it.", "without the inhibitor": "By r²SCAN+rVV10, on oxidised Ru the precursor binds by 2.7 eV and stays, and is assumed to be taken up at every collision, which is an upper limit, as any barrier on its way in is left out. On oxidised Ru the face has to rearrange to reach its bound state. On SiO₂ the precursor is taken up by reacting (O–H* + MoCl₅ → O–MoCl₄* + HCl), at about 10^2 s⁻¹. On SiO₂ that reaction may have an easier way than the one that is given, so the rate may be too low. Its calculated uptake is at least tenfold faster on oxidised Ru by r²SCAN+rVV10, but left undecided between the two by rev-vdW-DF2, but within tenfold on the two by optB88-vdW. It's over 1 s⁻¹ on both by all 3 methods."}}, "run_times": {"about": "Measured hours of all the calculations that this pair draws on, most of which other records share. A card is a GPU.", "programs": ["dft", "dft", "PET-MAD-S 1.6.0", "PET-OMat-S 1.0.0", "dft-python", "simple-dftd3 1.7"], "r²SCAN+rVV10": {"core_hours": 2970.39, "card_hours": 2.44}, "rev-vdW-DF2": {"core_hours": 127.45}, "optB88-vdW": {"core_hours": 141.19}, "HSE06-D3(BJ)": {"core_hours": 1.56, "card_hours": 0.15}, "ωB97M-V": {"core_hours": 0.7, "card_hours": 0.16}, "searches, and other runs": {"core_hours": 1329.57, "card_hours": 0.15}}}